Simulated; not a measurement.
{"formula": "RbLi2PSe4", "space_group": "I-42m", "property": "refractive index and optical absorption", "method": {"name": "r²SCAN+rVV10 by independent particles, moved to HSE06's gap, without excitons, local fields, phonons or spin–orbit coupling", "program": "dft", "known_error": "In our tests on 54 crystals with direct gaps over 1.2 eV, it missed the refractive index measured below the gap by 3% on average, while Abbe numbers were about a quarter too high, and absorption near the edge was often only half the measured."}, "notes": ["The onsets share the error of HSE06's gap. In our tests on 150 semiconductors to which it gave 1 to 4 eV, HSE06 missed the measured gap by 0.3 eV on average, and was up to about 1 eV too narrow in ionic ones.", "Coordinates of k are in the reciprocal axes of the conventional cell.", "The remaining notes are on the crystal's structure and ground state.", "The gap in r²SCAN+rVV10 is typically 20 to 30% too narrow, by our tests."], "caution": "Some of these results are doubtful; see the notes after them.", "structure": {"cell": {"a": 6.906, "c": 8.525}, "sites": [["Rb", "2a", 0, 0, 0], ["Li", "4d", 0, 0.5, 0.25], ["P", "2b", 0, 0, 0.5], ["Se", "8i", 0.1859, 0.1859, 0.3518]], "relaxed_in": "r²SCAN+rVV10", "starting_structure": "a calculated one from the Alexandria database"}, "values": {"refractive_index_at_long_wavelengths": 2.18, "electronic_permittivity": 4.75, "refractive_index_at_589_nm": 2.29, "refractive_index_at_589_nm_by_polarisation": {"across c": 2.3, "along c": 2.25}, "birefringence_at_long_wavelengths": 0.04, "birefringence_at_589_nm": 0.046, "abbe_number": null, "onset_of_direct_absorption_at_1_per_μm_eV": 3.34, "onset_above_band_gap_eV": 0.91, "onset_of_direct_absorption_at_10_per_μm_eV": 4.07, "direct_absorption_at_589_nm_per_μm": 0, "efficiency_of_an_ideal_solar_cell_0.5_μm_thick_by_direct_absorption_percent": 3.2}, "ground_state": {"method": "r²SCAN+rVV10", "program": "dft", "energy_above_hull_meV_per_atom": 4, "magnetic_order": "none"}, "notes_on_the_results": {"notes": ["Every transition is moved up by 0.61 eV, which makes the least direct gap 2.43 eV, as in HSE06. That is also its band gap.", "The transition across r²SCAN+rVV10's least direct gap, at the zone-boundary point k = (0, 0, 1), is forbidden or nearly so: its Kane energy 2|p|²/m is under 0.01 eV. The first transition at that point whose mean Kane energy is 1 eV or more lies 2.08 eV higher.", "Direct absorption that is under 1 per μm, but can still matter in a thick piece, begins at the least direct gap of 2.43 eV.", "Some polarisation reaches 1 per μm at 3.19 eV, and at 3.40 eV all of them do, a spread of 0.21 eV. By axis, it is first reached at 3.40 eV across c and 3.19 eV along c.", "Up to 9 eV, the mean ε₂, smoothed by 0.1 eV, has peaks of 5.7 at 4.7 eV, 6.5 at 5.6 eV and 7.2 at 7.6 eV.", "The mean index rises by 0.0898 from 656 to 486 nm, for an Abbe number of 14.3, which doesn't count, since the crystal absorbs at or near those wavelengths.", "Sunlight (AM1.5G) offers 7.2 mA/cm² above the band gap of 2.43 eV, of which a film 500 nm thick on a mirror, with no reflection at its front, absorbs 1.6. With only the radiative loss of a perfect absorber with that gap, a film's efficiency would be 3.2%.", "Spin–orbit coupling, which is left out, narrows the band gap by 0.06 eV, and may move the onsets by as much."]}, "run_times": {"this_property": ["HSE06 single point with band energies (8 atoms, 75 k-points, bands at 5 k-points): 42 s on 16 vCPUs (Intel Xeon).", "r²SCAN+rVV10 single point with independent-particle optics (8 atoms, 5×5×5 k-mesh, 80 bands, k·p interpolation between the k-points): 21 s on 4 vCPUs (Intel Xeon).", "r²SCAN+rVV10 single point with independent-particle optics (8 atoms, 5×5×5 k-mesh, 1 k-point for the optics, 15 empty bands): 13 s on 4 vCPUs (Intel Xeon).", "Together these used 13 vCPU-minutes."]}}